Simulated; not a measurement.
{"formula": "La2MgAl2", "space_group": "P4/mbm", "property": "Bader charges", "method": {"name": "r²SCAN, with Bader's analysis of the density", "program": "our DFT code", "known_error": "In our tests on over 100 crystals, our DFT code's and VASP's mean charges of an element differed by 0.01 e in the median, and by about 0.3 e at most, in perchlorates, where our DFT code's match a calculation with all the electrons."}, "notes": ["A Bader charge is not an oxidation state: in a salt it's usually smaller, and in an alloy it also counts how the atoms share the space.", "Our own script averages the atoms' charges, and gives any maximum of the density on a bond between two like atoms of a non-metal or metalloid to those atoms.", "Electrons between the atoms, as in an electride, count as an atom's unless the density has a maximum there."], "caution": "The crystal's structure or ground state is in some doubt; see the notes after the results.", "values": {"mean_charges_e": {"La": 1.13, "Mg": 0.94, "Al": -1.6}, "mean_basin_volumes_Å3": {"La": 27.5, "Mg": 15.4, "Al": 35.7}}, "structure": {"cell": {"a": 7.671, "c": 4.818}, "sites": [["La", "4g", 0.1679, 0.6679, 0], ["Mg", "2b", 0, 0, 0.5], ["Al", "4h", 0.3738, 0.8738, 0.5]], "relaxed_in": "r²SCAN", "starting_structure": "a calculated one from the Alexandria database"}, "ground_state": {"method": "r²SCAN", "program": "our DFT code", "energy_above_hull_meV_per_atom": 77, "magnetic_order": "ferromagnetic"}, "notes_on_the_results": {"notes": ["The remaining notes are on the crystal's structure and ground state.", "DFT often gives a metal weak moments that the real one lacks, so this one's may not be real."]}, "run_times": {"this_property": ["Our DFT code, r²SCAN single point with Bader charges, 2 runs (10 atoms, 300 k-points, spin-polarised): 27 to 38 s each on 16 vCPUs (Intel Xeon)."]}}